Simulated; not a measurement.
{"formula": "Pm6UO12", "space_group": "R-3", "property": "band gap", "method": {"name": "HSE06, without phonons or spin–orbit coupling, but for the values that name the coupling", "program": "our DFT code", "known_error": "In our three tests on gaps that end in an empty f level, HSE06 without spin–orbit coupling lay 0 to 1.1 eV above the measured optical gap."}, "notes": ["HSE06's band edges were sought on its k-mesh, at points where the ground state's bands lie at or near their edges, and where its own levels pointed to a narrower gap. So a place that symmetry doesn't fix is usually taken from those bands, and is only rough.", "Real 4f levels can lie within the gap, and absorb light below it.", "Coordinates of k are in the reciprocal axes of the conventional cell.", "The remaining notes are on the crystal's structure and ground state.", "Pm is calculated as trivalent, with its 4f electrons held in the core, so their moment and levels are left out. Its PAW file is pslibrary's, regenerated with an added f projector that was set by agreement with VASP.", "The ground state's values with spin–orbit coupling are our DFT code's without it, plus the changes that VASP finds in r²SCAN, since our DFT code can't add it with our PAW files that hold 4f electrons in the core."], "caution": "The crystal's structure or ground state is in some doubt; see the notes after the results.", "values": {"band_gap_eV": 3.58, "gap_type": "indirect", "valence_top_at": "near k = (0.71, −0.49, 0.02)", "conduction_bottom_at": "zone-boundary point k = (0, 1, 0.5)", "least_direct_gap_eV": 3.62, "least_direct_gap_at": "near k = (0.69, −0.51, 0.2)", "band_gap_with_spin_orbit_eV": 3.44, "least_direct_gap_with_spin_orbit_eV": 3.47}, "structure": {"cell": {"a": 10.238, "c": 9.697}, "sites": [["Pm", "18f", 0.0416, 0.2537, 0.643], ["U", "3a", 0, 0, 0], ["O", "18f", 0.0341, 0.2231, 0.4004], ["O", "18f", 0.0397, 0.193, 0.8908]], "relaxed_in": "r²SCAN", "starting_structure": "a calculated one from the Alexandria database"}, "ground_state": {"method": "r²SCAN", "program": "our DFT code", "energy_above_hull_meV_per_atom": 0, "band_gap_eV": 2.02, "band_gap_with_spin_orbit_eV": 1.88, "magnetic_order_without_4f_moments": "none"}, "notes_on_the_results": {"notes": ["The gap with spin–orbit coupling is HSE06's, less the 0.14 eV that the coupling takes from the gap in VASP's r²SCAN on this structure. That is only an estimate, and may be too wide, since VASP's band edges weren't searched for. The least direct gap with it is estimated in the same way. The coupling can't be added in our DFT code, since our PAW files with 4f electrons in the core are only scalar-relativistic.", "The remaining notes are on the crystal's structure and ground state.", "The ground state's band edges weren't searched for again with spin–orbit coupling, so its gap with that may be too wide."]}, "run_times": {"this_property": ["Our DFT code, HSE06 single point with band energies (19 atoms, 54 k-points, bands at 4 k-points): 4.8 min on 16 vCPUs (Intel Xeon)."]}}